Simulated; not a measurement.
{"formula": "Hg3ZrS2Cl6", "space_group": "P2_1/c", "property": "phonon spectrum", "method": {"name": "harmonic phonons by finite displacements in r²SCAN+rVV10", "program": "The DFT code for the forces and phonopy 4.13 for the interpolation, with our own scripts for the force constants and sums", "known_error": "In our tests of r²SCAN on insulators without moments, the highest optical frequency at Γ, without any longitudinal shift, was typically 1.3% from the measured one (91 crystals) and the entropy at 298 K 1.2% (62), with nine in ten within about 6 and 4%, but one soft polar mode was 30% too low."}, "notes": ["The force constants are from frozen waves at 8 distinct wavevectors, on a superlattice that is at least 13 Å across.", "The LO–TO splitting is from Born charges and ε∞ found by perturbation theory with r²SCAN.", "The optical frequencies at Γ are without the shift of the longitudinal modes.", "The sums over the modes are given whether or not the crystal survives to each temperature, and leave out anharmonicity and thermal expansion.", "An instability between the calculated wavevectors could be missed, as could a weak one to a uniform strain.", "The Debye temperature is that of a Debye spectrum with the same mean frequency, and can lie far from the usual one, which rests on the sound waves.", "The dispersion's lines are in the reciprocal axes of the conventional cell, and run from Γ up to the wave that doubles the primitive cell. A point with * is interpolated, which is least sure for the lowest branches, and can make a real mode imaginary. At ζ = 0 the longitudinal modes have their shift for that direction.", "Wavevectors q are in the reciprocal axes of the conventional cell.", "The values leave out spin–orbit coupling.", "The remaining notes are on the crystal's structure and ground state.", "The gap of a halide in r²SCAN+rVV10 is typically 25 to 35% too narrow, by our tests."], "structure": {"cell": {"a": 6.546, "b": 7.337, "c": 12.95, "beta": 92.29}, "sites": [["Hg", "2a", 0, 0, 0], ["Hg", "4e", 0.0081, 0.1971, 0.2631], ["Zr", "2d", 0.5, 0, 0.5], ["S", "4e", 0.1633, 0.5435, 0.6688], ["Cl", "4e", 0.1738, 0.6432, 0.9397], ["Cl", "4e", 0.3544, 0.0548, 0.6702], ["Cl", "4e", 0.3697, 0.2049, 0.9342]], "relaxed_in": "r²SCAN+rVV10", "starting_structure": "a measured one from the Crystallography Open Database"}, "values": {"has_imaginary_modes": false, "highest_frequency_cm-1": 357, "optical_frequencies_at_gamma_cm-1": [28, 29, 31, 33, 36, 37, 38, 41, 46, 48, 57, 58, 61, 62, 63, 65, 69, 69, 72, 78, 78, 83, 86, 89, 90, 92, 93, 97, 100, 100, 110, 126, 128, 134, 137, 149, 150, 151, 151, 158, 158, 159, 162, 162, 163, 237, 247, 248, 256, 256, 257, 269, 274, 277, 278, 280, 281, 304, 307, 309, 310, 318, 322, 328, 337, 340, 342, 348, 350], "highest_longitudinal_frequency_at_gamma_cm-1": 357, "frequencies_at_zone_boundary_cm-1": {"q = (0, 0, 1/2)": [18, 18, 19, 19, 33, 33, 36, 36, 38, 38, 42, 42, 48, 48, 60, 60, 62, 62, 70, 70, 74, 74, 77, 77, 87, 87, 90, 90, 93, 93, 98, 98, 104, 104, 128, 128, 136, 136, 150, 150, 150, 150, 158, 158, 162, 162, 164, 164, 244, 244, 250, 250, 256, 256, 271, 271, 275, 275, 297, 297, 308, 308, 313, 313, 322, 322, 328, 328, 344, 344, 352, 352], "q = (1/2, 1/2, 1/2)": [19, 19, 23, 23, 33, 33, 35, 35, 50, 50, 52, 52, 56, 56, 59, 59, 64, 64, 70, 70, 71, 71, 73, 73, 81, 81, 87, 87, 92, 92, 97, 97, 103, 103, 124, 124, 140, 140, 141, 141, 155, 155, 157, 157, 163, 163, 164, 164, 244, 244, 251, 251, 268, 268, 271, 271, 279, 279, 282, 282, 302, 302, 316, 316, 325, 325, 334, 334, 336, 336, 344, 344], "q = (0, 1/2, 1/2)": [21, 21, 26, 26, 32, 32, 38, 38, 43, 43, 50, 50, 54, 54, 58, 58, 62, 62, 64, 64, 69, 69, 73, 73, 88, 88, 93, 93, 95, 95, 97, 97, 101, 101, 126, 126, 139, 139, 148, 148, 150, 150, 158, 158, 160, 160, 162, 162, 247, 247, 252, 252, 254, 254, 277, 277, 279, 279, 282, 282, 312, 312, 318, 318, 324, 324, 334, 334, 343, 343, 344, 344], "q = (1/2, 1/2, 0)": [23, 23, 28, 28, 33, 33, 38, 38, 40, 40, 51, 51, 56, 56, 59, 59, 62, 62, 70, 70, 72, 72, 77, 77, 81, 81, 87, 87, 91, 91, 96, 96, 103, 103, 123, 123, 140, 140, 141, 141, 155, 155, 158, 158, 161, 161, 165, 165, 246, 246, 252, 252, 263, 263, 271, 271, 280, 280, 288, 288, 298, 298, 320, 320, 325, 325, 330, 330, 336, 336, 346, 346], "q = (1/2, 0, 1/2)": [24, 24, 29, 29, 32, 32, 38, 38, 38, 38, 43, 43, 55, 55, 60, 60, 66, 66, 72, 72, 75, 75, 81, 81, 84, 84, 88, 88, 93, 93, 102, 102, 106, 106, 126, 126, 138, 138, 143, 143, 155, 155, 156, 156, 160, 160, 165, 165, 244, 244, 251, 251, 253, 253, 275, 275, 282, 282, 296, 296, 307, 307, 312, 312, 318, 318, 326, 326, 344, 344, 351, 351], "q = (1/2, 0, 0)": [24, 25, 25, 26, 31, 31, 34, 36, 37, 40, 50, 52, 53, 54, 57, 63, 68, 68, 68, 70, 75, 76, 81, 82, 84, 84, 87, 89, 91, 92, 98, 104, 107, 109, 125, 126, 137, 140, 143, 143, 154, 155, 156, 156, 160, 162, 164, 165, 238, 246, 250, 252, 254, 265, 268, 274, 278, 282, 285, 300, 301, 307, 308, 316, 324, 328, 329, 335, 340, 344, 348, 349], "q = (0, 1/2, 0)": [24, 24, 30, 30, 34, 34, 37, 37, 38, 38, 46, 46, 53, 53, 58, 58, 59, 59, 66, 66, 71, 71, 78, 78, 89, 89, 92, 92, 93, 93, 97, 97, 101, 101, 127, 127, 139, 139, 148, 148, 150, 150, 158, 158, 160, 160, 162, 162, 248, 248, 249, 249, 256, 256, 274, 274, 279, 279, 293, 293, 304, 304, 318, 318, 327, 327, 332, 332, 337, 337, 348, 348]}, "dispersion_cm-1": {"(ζ, 0, 0)": {"ζ = 0": [0, 0, 0, 28, 29, 31, 33, 36, 37, 37, 41, 46, 54, 58, 58, 62, 63, 65, 68, 69, 69, 72, 78, 79, 83, 86, 89, 90, 92, 93, 100, 100, 109, 110, 126, 128, 134, 137, 149, 150, 151, 157, 158, 158, 162, 162, 163, 164, 237, 247, 248, 256, 256, 257, 274, 274, 278, 279, 280, 302, 304, 307, 310, 317, 322, 328, 337, 340, 340, 342, 348, 350], "ζ = 1/4*": [16, 19, 27, 28, 28, 30, 33, 36, 37, 38, 45, 50, 54, 57, 60, 62, 62, 65, 68, 69, 72, 73, 79, 80, 84, 85, 88, 91, 92, 92, 99, 102, 109, 109, 126, 126, 135, 136, 148, 148, 153, 155, 157, 158, 161, 162, 163, 164, 238, 247, 249, 252, 253, 260, 273, 276, 277, 279, 284, 301, 306, 306, 308, 316, 323, 328, 332, 338, 340, 343, 348, 350], "ζ = 1/2": [24, 25, 25, 26, 31, 31, 34, 36, 37, 40, 50, 52, 53, 54, 57, 63, 68, 68, 68, 70, 75, 76, 81, 82, 84, 84, 87, 89, 91, 92, 98, 104, 107, 109, 125, 126, 137, 140, 143, 143, 154, 155, 156, 156, 160, 162, 164, 165, 238, 246, 250, 252, 254, 265, 268, 274, 278, 282, 285, 300, 301, 307, 308, 316, 324, 328, 329, 335, 340, 344, 348, 349]}, "(0, ζ, 0)": {"ζ = 0": [0, 0, 0, 28, 29, 31, 34, 37, 37, 37, 41, 48, 48, 57, 58, 61, 63, 64, 69, 69, 69, 73, 78, 82, 83, 86, 90, 90, 92, 93, 97, 100, 100, 110, 126, 129, 137, 141, 149, 150, 151, 151, 158, 158, 159, 162, 162, 165, 237, 247, 248, 256, 257, 257, 269, 276, 277, 280, 281, 304, 305, 307, 309, 318, 319, 322, 328, 337, 340, 342, 350, 357], "ζ = 1/4*": [15, 20, 26, 27, 32, 34, 35, 37, 38, 41, 41, 48, 48, 51, 55, 58, 59, 62, 66, 70, 70, 75, 78, 81, 87, 88, 91, 92, 92, 93, 97, 98, 101, 104, 126, 128, 138, 140, 149, 149, 150, 151, 157, 158, 160, 161, 162, 164, 243, 247, 248, 251, 252, 265, 267, 275, 276, 278, 292, 298, 303, 307, 316, 318, 320, 327, 328, 333, 340, 340, 347, 354], "ζ = 1/2": [24, 24, 30, 30, 34, 34, 37, 37, 38, 38, 46, 46, 53, 53, 58, 58, 59, 59, 66, 66, 71, 71, 78, 78, 89, 89, 92, 92, 93, 93, 97, 97, 101, 101, 127, 127, 139, 139, 148, 148, 150, 150, 158, 158, 160, 160, 162, 162, 248, 248, 249, 249, 256, 256, 274, 274, 279, 279, 293, 293, 304, 304, 318, 318, 327, 327, 332, 332, 337, 337, 348, 348]}, "(0, 0, ζ)": {"ζ = 0": [0, 0, 0, 28, 29, 31, 33, 36, 37, 37, 41, 46, 48, 58, 60, 62, 63, 65, 68, 69, 69, 72, 78, 82, 83, 86, 89, 90, 92, 93, 98, 100, 100, 110, 128, 129, 134, 137, 149, 150, 151, 151, 158, 158, 162, 162, 163, 165, 237, 247, 248, 256, 256, 257, 269, 274, 278, 279, 280, 304, 307, 307, 310, 316, 322, 322, 328, 337, 340, 342, 348, 356], "ζ = 1/4*": [10, 10, 19, 25, 26, 32, 34, 35, 37, 37, 42, 46, 48, 52, 59, 61, 63, 64, 66, 71, 72, 72, 77, 79, 86, 87, 89, 91, 92, 94, 98, 98, 101, 108, 128, 128, 135, 137, 149, 150, 151, 151, 158, 158, 162, 162, 163, 165, 239, 247, 249, 253, 255, 258, 270, 272, 275, 278, 289, 303, 307, 308, 310, 316, 321, 323, 327, 332, 342, 346, 348, 355], "ζ = 1/2": [18, 18, 19, 19, 33, 33, 36, 36, 38, 38, 42, 42, 48, 48, 60, 60, 62, 62, 70, 70, 74, 74, 77, 77, 87, 87, 90, 90, 93, 93, 98, 98, 104, 104, 128, 128, 136, 136, 150, 150, 150, 150, 158, 158, 162, 162, 164, 164, 244, 244, 250, 250, 256, 256, 271, 271, 275, 275, 297, 297, 308, 308, 313, 313, 322, 322, 328, 328, 344, 344, 352, 352]}}, "density_of_states": {"bin_width_cm-1": 20, "percent_of_modes": [1, 12, 9, 11, 11, 3, 5, 9, 5, 0, 0, 0, 7, 6, 4, 6, 6, 4]}, "mean_frequency_cm-1": 158, "mean_frequency_by_element_cm-1": {"Hg": 71, "Zr": 175, "S": 283, "Cl": 156}, "debye_temperature_of_the_mean_frequency_K": 302, "widest_gap_cm-1": 70, "branch_groups": [{"branches": 34, "range_cm-1": [0, 110], "kinetic_energy_percent": {"Hg": 49, "Cl": 42}}, {"branches": 14, "range_cm-1": [123, 167], "kinetic_energy_percent": {"Cl": 87, "Zr": 12}}, {"branches": 24, "range_cm-1": [237, 357], "kinetic_energy_percent": {"S": 45, "Cl": 40}}], "zero_point_energy_meV_per_atom": 29.3, "vibrational_free_energy_meV_per_atom": {"50 K": 28, "100 K": 21, "200 K": -4, "298 K": -40, "600 K": -194, "1000 K": -457}, "vibrational_entropy_J_per_K_mol_atoms": {"50 K": 8.0, "100 K": 17.3, "200 K": 30.7, "298 K": 39.7, "600 K": 56.6, "1000 K": 69.2}, "isochoric_heat_capacity_J_per_K_mol_atoms": {"50 K": 10.3, "100 K": 16.5, "200 K": 21.7, "298 K": 23.3, "600 K": 24.5, "1000 K": 24.8}, "isochoric_specific_heat_at_298_K_J_per_g_K": 0.289, "mean_on_site_force_constant_N_per_m": {"Hg": 119, "Zr": 218, "S": 164, "Cl": 67}, "rms_displacement_along_one_axis_at_298_K_Å": {"Hg": 0.157, "Zr": 0.12, "S": 0.14, "Cl": 0.166}, "rms_displacement_along_one_axis_at_0_K_Å": {"Hg": 0.044, "Zr": 0.042, "S": 0.053, "Cl": 0.066}, "rms_displacement_by_axis_at_298_K_Å": {"Hg": {"a": 0.19, "b": 0.135, "c": 0.139}, "Zr": {"a": 0.109, "b": 0.129, "c": 0.12}, "S": {"a": 0.149, "b": 0.133, "c": 0.137}, "Cl": {"a": 0.163, "b": 0.173, "c": 0.16}}}, "ground_state": {"method": "r²SCAN+rVV10", "program": "dft", "energy_above_hull_meV_per_atom": 0, "magnetic_order": "none"}, "notes_on_the_results": {"notes": ["The zone's boundary is listed only where a wave doubles the cell. The softest mode there has 70% of its kinetic energy on Hg and 17% on Cl. Hg moves furthest."]}, "run_times": {"this_property": ["r²SCAN+rVV10 single point, 173 runs: from 9 s (24 atoms, 32 k-points) to 61 s (48 atoms, 16 k-points) on 16 vCPUs, summing to 79 min.", "r²SCAN DFPT permittivity and Born charges with their ground state (24 atoms, 18 k-points, further k-points of its own for the field's response): 87 s on 4 vCPUs (Intel Xeon 6975P-C).", "phonopy, phonon spectrum and thermal properties from given force constants (24 atoms): 5 s on 4 vCPUs (AMD EPYC).", "phonopy, phonon density of states from given force constants (24 atoms): 3 s on 4 vCPUs (AMD EPYC).", "phonopy, phonon dispersion from given force constants (24 atoms): 2 s on 4 vCPUs (AMD EPYC).", "Together these used 21 vCPU-hours."]}}